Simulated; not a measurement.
{"formula": "YAl3(BO3)4", "space_group": "R32", "property": "sound speeds, the Debye temperature, and rough estimates of the thermal conductivity", "method": {"name": "Christoffel's equation for sound, starting from the crystal as relaxed in r²SCAN", "program": "dft", "run_in": "r²SCAN", "by_quantity": ["Debye temperature, longitudinal speed of sound, transverse speed of sound: r²SCAN, from the elastic constants"], "in_general": "The elastic constants, from strained cells in the ground state's own method, give the speeds and the Debye temperature. Cahill's model gives the conductivity of a glass, and Slack's formula a rough one for the crystal, with no scattering calculated and the anharmonicity guessed from Poisson's ratio. In our test on 51 measured crystals, with r²SCAN's elastic constants, Slack's was typically off by a factor of 2.6, either way. The ground state's own program gives the stresses. Our own scripts fit the elastic constants to them, and apply the published formulas."}, "structure": {"cell": {"a": 9.286, "c": 7.224}, "sites": [["Y", "3a", 0, 0, 0], ["Al", "9d", 0.4441, 0, 0], ["B", "3b", 0, 0, 0.5], ["B", "9e", 0.557, 0, 0.5], ["O", "9e", 0.1488, 0, 0.5], ["O", "9e", 0.4087, 0, 0.5], ["O", "18f", 0.0332, 0.816, 0.1881]], "relaxed_in": "r²SCAN", "starting_structure": "a calculated one from the Materials Project"}, "values": {"longitudinal_sound_speed_of_a_polycrystal_in_km/s": 9.35, "shear_sound_speed_of_a_polycrystal_in_km/s": 4.95, "Debye_mean_of_the_sound_speeds_in_km/s": 5.46, "highest_sound_speed_in_any_direction_in_km/s": 10.66, "lowest_sound_speed_in_any_direction_in_km/s": 4.02, "acoustic_impedance_of_a_polycrystal_in_MRayl": 35.0, "Debye_temperature_from_the_elastic_constants_in_K": 782, "least_lattice_thermal_conductivity_at_300_K_by_Cahill's_model_in_W/(m_K)": 1.64, "lattice_thermal_conductivity_at_300_K_by_Slack's_formula_in_W/(m_K)": 8.6}, "notes_on_the_results": {"notes": ["Sound, from the elastic constants by the DFT code's r²SCAN: in a polycrystal 9.35 km/s lengthwise and 4.95 in shear, from a bulk modulus of 205 GPa, a shear modulus of 91.6 GPa and a density of 3.74 g/cm³. Its acoustic impedance is 35.0 MRayl.", "The three waves' speeds in km/s are 10.57, 5.61 and 4.02 along a; 8.58, 4.49 and 4.49 along c. Over all directions they range from 4.02 to 10.66.", "Debye temperature: 782 K, from a mean speed of 5.46 km/s, which is over the single crystal's directions and weights the slowest waves most.", "Cahill's model gives 1.64 W/(m K) at 300 K for the conductivity that its lattice would have as a glass, which is roughly the least that it could have.", "Slack's formula gives 8.6 W/(m K) at 300 K, for 20 atoms in the primitive cell and a Grüneisen parameter of 1.81, which is only guessed from Poisson's ratio, 0.31. No scattering of phonons was calculated."]}, "run_times": {"this_calculation": ["r²SCAN relaxation in a fixed cell for the elastic constants, 5 runs (20 atoms, 100 k-points): from 7 s (4 steps) to 37 s (7 steps) on 16 vCPUs (AMD EPYC), summing to 1.8 min."]}}